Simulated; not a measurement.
{"property": "XPS core-level shifts at a defect", "host": "rock-salt MgO", "formula": "MgO", "space_group": "Fm-3m", "defect": "Na on a site of Mg next to Ti on a site of Mg", "symbol": "Na_Mg–Ti_Mg(+1)", "charge": 1, "series": ["Core-level shifts of Ti in rock-salt MgO", "Core-level shifts of Na in rock-salt MgO", "Core-level shifts of the host's atoms around a guest on a site of Mg next to Ti on a site of Mg in rock-salt MgO"], "method": "Every value is calculated by DFT, and not measured, in the plane-wave PAW program VASP 6.6.1. The cell has 160 sites, on a lattice from r²SCAN in our DFT code, with one mean-value k-point, a cutoff of 410 eV, a finer grid for the density than usual and the PAW files Mg_GW, Na_pv, O and Ti_sv. The start is the lowest state of this charge in an earlier search of many sites, shapes and spins, in r²SCAN and HSE06. Its relaxation is in the meta-GGA r²SCAN, as a closed shell. That state's bonds, charges and core levels are used to choose at most three atoms, within 5.5 Å of the defect. On that structure, r²SCAN, the screened hybrid HSE06 and the GGA PBEsol give each one's binding energy as the difference of two total energies (ΔSCF), without and with a whole core hole. Its electron leaves the cell, the valence electrons relax, and the atoms and the other core electrons are held. The hole has no spin, and there is no spin–orbit coupling. Such an energy holds a constant of the PAW file, so only its shift is given, from a reference in the same supercell. Our own code aligns each cell with the perfect one by its far atoms' core levels, and takes out the potential of a charged defect's images, as Kumagai and Oba's point charges (Phys. Rev. B 89, 195205) in the crystal's calculated static permittivity. Bader charges are from critic2, with the smooth valence density summed in the whole density's basins, so they can differ from all-electron ones. The warm-ups start from neutral atoms' density, which in a charged cell draws a harmless warning from VASP's mixer (BRMIX).", "definitions": "A positive shift is to a higher binding energy. It's that between two peaks of one sample, with one Fermi level, in the limit of few defects. A defect that moves the Fermi level also moves all the peaks together, which isn't counted. A charged defect's own potential is counted, with no screening by free carriers or by a nearby defect of the other sign. The initial-state part is from the Kohn–Sham core level in the ground state, and the screening part is the rest, which is negative where the electrons screen the hole better than at the reference. The final state is the one that an SCF with a closed shell reached, and there are no satellites, widths or intensities. Few atoms lie beside a dilute defect, so a shift doesn't show that its peak could be seen. A small v is a vacancy.", "lab_check": "This method missed its lab check, whose mark was a mean miss of 25%. On 36 shifts of a host's atom with one or two known bonds changed, r²SCAN's mean miss was 0.63 eV, or 56% of the measured shifts' mean size (59% in HSE06 and 52% in PBEsol). Of the 34 that were measured at 0.3 eV or more, it gave 33 the right sign and 1 almost no shift, but it gave the smaller shift of Si–H in silicon the wrong sign. All are lines of O, C, Si, Ge or As, so no metal's line was checked, and none was measured at a lone defect in a bulk crystal. They are of the same bond at a surface, at an interface or in a film, where its strain, screening and charge differ. Our shift was too large in 13 of the 14 where our defect was charged (mostly O–H), and too small in 15 of the 22 where it was neutral. On 6 shifts between two forms of a guest, mostly in heavily doped or implanted samples, r²SCAN's mean miss was 2.55 eV (89%), with every sign right. Most of that miss is from two shifts in SiO₂ between forms of opposite charge, which it made about 2.5 times too large.", "known_error": "In our tests in r²SCAN, a cell about twice as large moved 35 shifts at 16 charged defects by a mean 0.02 eV (1.5% of their mean size) and at most 0.08, and 12 shifts at 6 neutral ones by a mean 0.04 eV (6%) and at most 0.15, at a deep defect in silicon. A cutoff of 600 eV with harder PAW files for the light elements moved 20 shifts by a mean 0.01 eV (0.7%). Like atoms' core levels in the perfect cells differ by up to 0.04 eV, and mostly by under 0.01, so a shift of under 0.1 eV means little. Searching 61 defects again, with three times the random moves, found a lower state at 7 of their 183 stable charges (4%).", "lines": [{"line": "Ti 2p", "atom": "Ti1", "which": "the defect's own Ti", "neighbours_in_r²SCAN": "6 O at 1.93 to 2.04 Å", "Bader_charge_in_r²SCAN_e": 2.28, "against": "the line of Ti_Mg(+2) in the same crystal", "shift_eV": {"r²SCAN": -0.48, "HSE06": -0.5, "PBEsol": -0.47}, "agreement_between_methods": "The three methods agree on the sign. They span 0.03 eV, or 6% of their mean size.", "parts_in_r²SCAN_eV": {"initial_state": -0.51, "screening": 0.03}, "alignment_and_images_included_in_r²SCAN_eV": -0.38, "reference_sites_in_r²SCAN": [{"neighbours": "6 O at 1.99 Å", "Bader_charge_e": 2.29}]}, {"line": "Na 1s", "atom": "Na2", "which": "the defect's own Na", "neighbours_in_r²SCAN": "6 O at 2.18 to 2.24 Å", "Bader_charge_in_r²SCAN_e": 0.82, "against": "the line of Na_Mg(-1) in the same crystal", "shift_eV": {"r²SCAN": 0.95, "HSE06": 0.94, "PBEsol": 0.92}, "agreement_between_methods": "The three methods agree on the sign. They span 0.03 eV, or 3% of their mean size.", "parts_in_r²SCAN_eV": {"initial_state": 0.97, "screening": -0.02}, "alignment_and_images_included_in_r²SCAN_eV": 0.78, "reference_sites_in_r²SCAN": [{"neighbours": "6 O at 2.22 Å", "Bader_charge_e": 0.82}]}, {"line": "O 1s", "atom": "O3", "which": "the O whose bonds the defect changes most, or one of several such, which is on or near a site of its own, 1.9 Å from the nearest part of the defect", "neighbours_in_r²SCAN": "1 Ti at 1.93 Å, 4 Mg at 2.06 to 2.31 Å and 1 Na at 2.24 Å", "Bader_charge_in_r²SCAN_e": -1.47, "against": "the line of O in the perfect crystal", "shift_eV": {"r²SCAN": 0.79, "HSE06": 0.85, "PBEsol": 0.74}, "agreement_between_methods": "The three methods agree on the sign. They span 0.11 eV, or 14% of their mean size.", "parts_in_r²SCAN_eV": {"initial_state": 1.31, "screening": -0.52}, "alignment_and_images_included_in_r²SCAN_eV": 0.41, "reference_sites_in_r²SCAN": [{"neighbours": "6 Mg at 2.10 Å", "Bader_charge_e": -1.67}]}], "structure_in_r²SCAN": {"shape": "One Ti lies on a 6-fold site of Mg, with 6 O at 1.93 to 2.04 Å. One Na lies on a 6-fold site of Mg, with 6 O at 2.18 to 2.24 Å. Those two atoms are 2.98 Å apart.", "largest_force_eV_per_Å": 0.03, "triplet_above_the_closed_shell_at_this_structure_and_k_point_eV": 4.0, "nearest_and_most_shifted_atoms": {"columns": "atom, x, y and z (Å from the defect's middle), Bader charge (e), and initial-state shift (eV; Mg 2p, Na 1s, O 1s and Ti 2p) from its own site in the perfect crystal, or for one of the defect's own atoms from its reference", "rows": ["Ti1 0.000 -1.055 1.055 +2.28 -0.51", "Na2 0.000 1.055 -1.055 +0.82 +0.97", "O3 0.002 -1.175 -0.875 -1.47 +1.31", "O4 0.000 0.876 1.175 -1.47 +1.31", "O5 -1.997 -1.082 1.083 -1.54 +1.45", "O6 2.000 -1.082 1.083 -1.54 +1.45", "O7 0.000 -1.099 3.097 -1.55 +1.24", "O8 0.001 -3.096 1.100 -1.55 +1.24", "O9 0.002 1.012 -3.239 -1.65 -0.18", "O10 0.002 3.240 -1.011 -1.65 -0.18", "O11 -2.211 1.009 -1.008 -1.65 -0.10", "O12 2.214 1.010 -1.007 -1.65 -0.10", "Mg13 0.002 3.112 -3.112 +1.68 +0.19", "Mg14 -2.085 1.031 -3.115 +1.68 +0.20", "Mg15 -2.084 3.116 -1.029 +1.67 +0.19", "Mg16 2.089 1.029 -3.114 +1.67 +0.19", "Mg17 -2.142 1.061 1.058 +1.67 +0.53", "Mg18 -2.143 -1.058 -1.059 +1.67 +0.53"]}, "references": {"Na_Mg(-1)": "One Na lies on a 6-fold site of Mg, with 6 O at 2.22 Å.", "Ti_Mg(+2)": "One Ti lies on a 6-fold site of Mg, with 6 O at 1.99 Å."}, "primitive_cell_Å": ["2.1019 -2.1019 0.0000", "-2.1019 0.0000 -2.1019", "2.1019 2.1019 0.0000"], "supercell_matrix": [[1, 4, 5], [-1, -2, 3], [3, -2, -1]], "nearest_image_Å": 12.6}, "run_times": ["r²SCAN relaxation in VASP, with core levels and a triplet's single point, 3 runs (160 atoms): 269 to 587 s each on 16 vCPUs (AMD EPYC).", "r²SCAN relaxation of the perfect cell in VASP, with core levels (160 atoms): 172 s on 16 vCPUs (AMD EPYC).", "r²SCAN single point in VASP, and its Bader charges in critic2, 4 runs (160 atoms): 252 to 406 s each on 16 vCPUs (AMD EPYC, Intel Xeon).", "r²SCAN single points without a core hole and with each, in VASP, from a semilocal warm-up, 4 runs (160 atoms): 284 to 1,261 s each on 16 vCPUs (AMD EPYC, Intel Xeon).", "HSE06 single point without a core hole, in VASP, from a semilocal warm-up, 4 runs (160 atoms): 464 to 738 s each on 16 vCPUs (AMD EPYC, Intel Xeon).", "HSE06 single point with a core hole, in VASP, from a semilocal warm-up, 6 runs (160 atoms): 479 to 6,283 s each on 16 vCPUs (AMD EPYC, Intel Xeon).", "PBEsol single points without a core hole and with each, in VASP, from a semilocal warm-up, 4 runs (160 atoms): 120 to 354 s each on 16 vCPUs (AMD EPYC, Intel Xeon).", "PBEsol single point without a core hole, in VASP, from a semilocal warm-up (160 atoms): 72 s on 16 vCPUs (AMD EPYC)."]}